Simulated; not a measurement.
{"formula": "KMgAuTe2", "space_group": "Cmme", "property": "electric field gradients and quadrupole couplings", "method": {"name": "r²SCAN+rVV10", "program": "dft", "known_error": "These runs use's own PAW data, which differ from the ground state's."}, "notes": ["The gradients are for atoms at rest. Vzz is the tensor's principal value of largest size. A coupling is the size of eQVzz/h, for the isotope's tabulated quadrupole moment Q (Stone, IAEA, INDC(NDS)-0833, 2021).", "Spin–orbit coupling is left out, which can move the gradients at and beside Au and Te. In our tests it moved some heavy elements' by next to nothing, and Bi's in Bi₂Se₃ by over half.", "The remaining notes are on the crystal's structure and ground state.", "The gap in r²SCAN+rVV10 is typically 20 to 30% too narrow, by our tests.", "With spin–orbit coupling a gap in r²SCAN+rVV10 is usually too narrow, so it needn't be nearer the real one than the gap without."], "structure": {"cell": {"a": 6.665, "b": 15.199, "c": 6.339}, "sites": [["K", "4g", 0, 0.25, 0.2796], ["Mg", "4a", 0.25, 0, 0], ["Au", "4d", 0, 0, 0.5], ["Te", "8m", 0, 0.1212, 0.7858]], "relaxed_in": "r²SCAN+rVV10", "starting_structure": "a calculated one from the Alexandria database"}, "values": {"sites": {"K": {"Vzz_1e21_V_per_m2": -0.21, "asymmetry": 0.62, "isotope": "39K", "quadrupole_coupling_size_MHz": 0.313, "highest_NQR_line_MHz": 0.166}, "Mg": {"Vzz_1e21_V_per_m2": 1.12, "asymmetry": 0.39, "isotope": "25Mg", "quadrupole_coupling_size_MHz": 5.38, "highest_NQR_line_MHz": 1.57}, "Au": {"Vzz_1e21_V_per_m2": -44.6, "asymmetry": 0.43, "Vzz_axis": "towards a neighbouring Te", "isotope": "197Au", "quadrupole_coupling_size_MHz": 590, "highest_NQR_line_MHz": 304}, "Te": {"Vzz_1e21_V_per_m2": 21.4, "asymmetry": 0.68}}}, "ground_state": {"method": "r²SCAN+rVV10", "program": "dft", "energy_above_hull_meV_per_atom": 37, "magnetic_order": "none"}, "notes_on_the_results": {"notes": ["By Löwdin's projections in the DFT code, Au's d orbitals hold 9.80 electrons, and dxy + dx²−y² − (dxz + dyz)/2 − dz² is +0.15, with z along the axis of Vzz. These counts move charge from anions to cations, so they compare only between sites with like neighbours, and to about 0.03 electron. A positive imbalance makes Vzz more positive, but uneven p orbitals, which aren't counted, often outweigh it.", "The gradient at Au is less sure than the known error says. Those of linear gold(I) were 11 to 38% too small, and those of square-planar gold(III) up to 1.9 mm/s off, most of all where the measured one is near zero."]}, "run_times": {"this_property": ["r²SCAN+rVV10 single point with electric field gradients (10 atoms, 120 k-points): 44 s on 4 vCPUs (Intel Xeon).", "r²SCAN+rVV10 single point (10 atoms, 120 k-points): 38 s on 4 vCPUs (Intel Xeon).", "Together these used 5.5 vCPU-minutes."]}}